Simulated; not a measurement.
{"formula": "CsYTe2", "space_group": "R-3m", "property": "relaxed structure and formation energy", "method": {"name": "r²SCAN+rVV10", "program": "dft"}, "notes": ["A learned potential took the relaxation's first steps, and DFT finished it. No distortion of lower symmetry was looked for, except any that an order of spins or orbitals brings, so the crystal may be unstable against one.", "The values with spin–orbit coupling rest on a further run, with no atom moved. All the others leave it out.", "The hull is built from a list of measured and predicted phases of these elements, in the same method. Most of those were relaxed by a learned potential and then loosely by DFT, which in a few left the potential's cell as it was.", "In our tests the cohesive energies of 22 transition metals missed by 0.4 eV per atom on average, and a compound carries its elements' errors in proportion.", "The formation energy is relative to bcc Cs, hcp Y (ferromagnetic in r²SCAN+rVV10, unlike the real metal; the moments lower that metal by about 40 meV per Y atom) and trigonal Te.", "The gap in r²SCAN+rVV10 is typically 20 to 30% too narrow, by our tests.", "With spin–orbit coupling a gap in r²SCAN+rVV10 is usually too narrow, so it needn't be nearer the real one than the gap without."], "caution": "Some of these results are doubtful; see the notes after them.", "values": {"formation_energy_eV_per_atom": -1.672, "energy_above_hull_meV_per_atom": 0, "cohesive_energy_eV_per_atom": 4.2, "band_gap_eV": 1.56, "gap_is_direct": false, "least_direct_gap_eV": 2.31, "density_g_per_cm3": 5.09, "volume_Å3_per_atom": 38.89, "magnetic_order": "none", "formation_energy_with_spin_orbit_eV_per_atom": -1.664, "band_gap_with_spin_orbit_eV": 1.28, "least_direct_gap_with_spin_orbit_eV": 2.03, "dimensions_of_bonding": 3, "is_polar": false, "nearest_neighbours_Å": {"Y–Te": 3.11, "Cs–Te": 3.77}, "neighbours": {"Cs": "6 Te at 3.77 Å", "Y": "6 Te at 3.11 Å [YTe₆ octahedron]", "Te": "3 Y at 3.11 Å and 3 Cs at 3.77 Å"}, "lowest_mixture_of_other_formulas": [{"formula": "CsY3Te5", "space_group": "Pnma", "share_of_atoms": 0.75, "formation_energy_eV_per_atom": -1.693, "structure_is_by_analogy": true}, {"formula": "Cs2Te", "space_group": "Pnma", "share_of_atoms": 0.25, "formation_energy_eV_per_atom": -1.257, "structure_is_from": "the Materials Project"}], "energy_above_that_mixture_meV_per_atom": -88}, "structure": {"cell": {"a": 4.504, "c": 26.566}, "sites": [["Cs", "3a", 0, 0, 0], ["Y", "3b", 0, 0, 0.5], ["Te", "6c", 0, 0, 0.2305]], "relaxed_in": "r²SCAN+rVV10", "before_relaxation": {"source": "a calculated one from the Alexandria database", "space_group": "R-3m", "cell": {"a": 4.557, "c": 26.744}, "sites": [["Cs", "3a", 0, 0, 0], ["Y", "3b", 0, 0, 0.5], ["Te", "6c", 0, 0, 0.23]]}}, "notes_on_the_results": {"notes": ["Through its 6 Te, Y shares edges with 6 Y. That count leaves out Cs.", "Another structure of this formula, one built by analogy with a form of RbYTe₂, in space group P6_3/mmc, lies 2 meV per atom below the crystal, which counts as a tie, and has nearly the same volume.", "The relaxed crystal is itself among the listed phases, one built by analogy with a form of CsNdTe₂.", "No moments survive from a start with parallel spins.", "The band gap is indirect, from Γ to the zone-boundary point k = (0, 0.5, 1). The least direct gap lies at Γ. Here k is in the reciprocal axes of the conventional cell."], "on_the_method": {"known_error": "On compounds with a large volume per atom in our tests, it missed measured formation enthalpies by 0.06 eV per atom and volumes by 1.7% on average. Its competing phases and elements may have used any of our builds. Put on one zero, their energies agreed within 0.13 meV per atom in nine of ten, but about one magnetic run in fifty ended in another state."}}, "run_times": {"relaxation_and_ground_state": ["The learned potential PET-MAD, first guess at the structure, which DFT may not use (4 atoms): 11 s on 4 vCPUs (Intel Xeon).", "r²SCAN+rVV10 single point, 2 runs (4 atoms): 5 s (49 k-points) and 8 s (50 k-points, spin-polarised) on 4 vCPUs (Intel Xeon).", "r²SCAN+rVV10 relaxation, 2 runs (4 atoms): 8 s (50 k-points, 6 steps) and 14 s (256 k-points, 5 steps) on 4 vCPUs (Intel Xeon).", "r²SCAN+rVV10 single point with band energies, 2 runs (4 atoms, 64 k-points): 6 s (bands at 14 k-points) and 9 s (bands at 48 k-points) on 4 vCPUs (Intel Xeon).", "r²SCAN+rVV10+SOC single point with band energies (4 atoms, 49 k-points, bands at 9 k-points): 10 s on 4 vCPUs (Intel Xeon).", "r²SCAN+rVV10+SOC single point with band energies (4 atoms, 49 k-points, with a search for the band edges over many further k-points): 7 s on 16 vCPUs (Intel Xeon).", "Together these used 6.6 vCPU-minutes."]}}